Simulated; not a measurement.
{"formula": "PbZnTi2O6", "space_group": "C2/c", "property": "refractive index and optical absorption", "method": {"name": "r²SCAN by independent particles, moved to HSE06's gap, without excitons, local fields, phonons or spin–orbit coupling", "program": "dft", "known_error": "In our tests on 54 crystals with direct gaps over 1.2 eV, it missed the refractive index measured below the gap by 3% on average, while Abbe numbers were about a quarter too high, and absorption near the edge was often only half the measured."}, "notes": ["If p, d or f levels of Pb form a band edge, spin–orbit coupling mixes them, which can brighten a weak or forbidden transition, though not one that parity forbids, and can shrink the spread between polarisations.", "The onsets share the error of HSE06's gap. In our tests on 25 oxides of early transition metals to which it gave 2 to 4 eV, HSE06 missed the measured gap, mostly an edge of absorption, by 0.4 eV on average, and was usually too wide.", "Coordinates of k are in the reciprocal axes of the conventional cell.", "The remaining notes are on the crystal's structure and ground state.", "In a wide-gap oxide of Ti, V, Nb, Ta, Mo or W, the gap in r²SCAN is typically 0 to 15% below the measured edge of absorption, by our tests."], "caution": "Some of these results are doubtful; see the notes after them.", "structure": {"cell": {"a": 9.214, "b": 11.103, "c": 6.312, "beta": 114.51}, "sites": [["Pb", "4e", 0, 0.1007, 0.25], ["Zn", "4e", 0, 0.7979, 0.25], ["Ti", "8f", 0.1428, 0.4229, 0.1679], ["O", "8f", 0.0984, 0.2764, 0.0496], ["O", "8f", 0.1157, 0.4554, 0.4501], ["O", "8f", 0.1368, 0.0766, 0.6924]], "relaxed_in": "r²SCAN", "starting_structure": "a calculated one from the Alexandria database"}, "values": {"refractive_index_at_long_wavelengths": 2.08, "electronic_permittivity": 4.31, "refractive_index_at_589_nm": 2.14, "refractive_index_at_589_nm_by_polarisation": {"at 31° from a": 2.07, "at 55° from c": 2.17, "along b": 2.19}, "birefringence_at_long_wavelengths": 0.109, "birefringence_at_589_nm": 0.122, "abbe_number": 22, "onset_of_direct_absorption_at_1_per_μm_eV": 4.09, "onset_above_band_gap_eV": 0.13, "onset_of_direct_absorption_at_10_per_μm_eV": 4.44, "direct_absorption_at_589_nm_per_μm": 0, "efficiency_of_an_ideal_solar_cell_0.5_μm_thick_by_direct_absorption_percent": 0.0}, "ground_state": {"method": "r²SCAN", "program": "dft", "energy_above_hull_meV_per_atom": 70, "magnetic_order": "none"}, "notes_on_the_results": {"notes": ["Every transition is moved up by 0.96 eV, which makes the least direct gap 4.09 eV, as in HSE06. The band gap in HSE06 is 3.96 eV, and without phonons nothing is absorbed between the two.", "The transition across r²SCAN's least direct gap, at a point near k = (0.65, 0, −0.12), is weak: its Kane energy 2|p|²/m is 0.10 eV, as a mean over polarisations. The first transition at that point whose mean Kane energy is 1 eV or more lies 2.12 eV higher.", "Some polarisation reaches 1 per μm at 4.09 eV, and at 4.36 eV all of them do, a spread of 0.27 eV. The first polarisation lies along b and the last at 20° from a, 90° apart.", "Up to 11 eV, the mean ε₂, smoothed by 0.1 eV, has a peak of 6.3 at 6.7 eV.", "Spin–orbit coupling, which is left out, narrows the least direct gap by 0.16 eV, and may move the onsets by as much."]}, "run_times": {"this_property": ["HSE06 single point with band energies (20 atoms, 3×3×3 k-mesh, bands at 8 k-points): 35 s on 16 vCPUs (Intel Xeon).", "r²SCAN single point with independent-particle optics (20 atoms, 60 k-points, 30-point k-mesh for the optics, 169 bands, k·p interpolation between the k-points): 2.5 min on 4 vCPUs (Intel Xeon).", "r²SCAN single point with independent-particle optics (20 atoms, 60 k-points, 1 k-point for the optics, 53 empty bands): 50 s on 4 vCPUs (Intel Xeon).", "Together these used 23 vCPU-minutes."]}}